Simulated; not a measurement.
{"material": "HfNCl on MoS₂", "family": "stacked monolayers of unlike semiconductors", "design": {"first": "MoS2", "second": "HfNCl"}, "what": "The band offsets of one monolayer on another. The barrier for an electron is the second sheet's conduction edge less the first's, and for a hole the first's valence edge less the second's. Where a sheet's two faces are of different elements, the one named last faces the other sheet. A polar sheet's free structure may be given either way up. No sheet's stability was tested. Structures are Cartesian, in Å.", "method": "Each free sheet is relaxed in r²SCAN+rVV10 within its structure type, after a rough relaxation in PBEsol. Its band edges against the vacuum are HSE06's, with r²SCAN's shift by spin–orbit coupling. A slightly strained common cell, relaxed in r²SCAN+rVV10, adds the dipole that joining makes. It stands for a twisted or incommensurate stack, on which the spacing and binding depend. The sheets' mixing of states and screening of each other are left out, as are excitons, and an alloy is one ordered cell. All is in VASP, without spin polarisation.", "check_against_measurements": {"summary": "No barrier for electrons was scored against a measurement in this family. Five between dichalcogenides of Mo, W or Pt were missed by 0.07 eV on average (Baranowski 2017, Li 2021, Catanzaro 2023, Zhao 2024, Zhang 2025). The one that was found for another sheet, from MoS₂ into BN, is converted from two measurements for holes that disagree (Xing 2020, Huberich 2026), and the calculation is 1.3 eV under their mean. The barrier for holes failed its check, mostly through doubtful measurements that it missed by up to 2.8 eV, as from WSe₂ into SnS₂ (Zribi 2019). It was 0.4 to 0.5 eV too small into BN from three dichalcogenides (Ulstrup 2019, Sushko 2020, Magorrian 2022), and 0.4 too large from MoSe₂ into PbI₂ (Xiao 2020). From WS₂ into GaS it is 0.97 eV, against 0.58 for stoichiometric GaS and 0.92 for a sulphur-poor film (Lu 2021). The least change below is a guess from those misses. No binding energy was checked.", "properties": {"barrier for electrons": {"bar": "unchecked", "least_change_taken_as_resolved": "0.6 eV"}}, "failed": {"barrier for holes": "an error in a change of 1.12 eV, against a bar of 0.35 and 1.07 for predicting no change, mostly through three doubtful measurements among nine"}}, "caution": "Some of these results are doubtful; see the notes after them.", "first": {"name": "MoS2", "formula": "MoS2", "structure_type": "trigonal prisms, like MoS₂", "edges_against_the_facing_vacuum_eV": {"r2SCAN": {"valence": -6.111, "conduction": -4.344}, "HSE06": {"valence": -6.361, "conduction": -4.207}, "HSE06_with_spin_orbit_shift": {"valence": -6.286, "conduction": -4.212}}, "edges_in_this_cell's_zone": ["K", "K"], "gap_eV": 2.074, "least_direct_gap_eV": 2.074, "vacuum_rise_from_far_to_facing_side_eV": 0.0, "before_relaxing": {"symbols": ["S", "Mo", "S"], "cell": [[3.1571, 0.0, 0.0], [-1.57855, 2.734129, 0.0], [0.0, 0.0, 17.153204]], "positions": [[-0.0, 1.822753, 7.0], [0.0, 0.0, 8.576602], [-0.0, 1.822753, 10.153204]]}, "relaxed": {"symbols": ["S", "Mo", "S"], "cell": [[3.174149, 0.0, 0.0], [-1.587075, 2.748894, 0.0], [0.0, 0.0, 17.111484]], "positions": [[-0.0, 1.832596, 7.0], [-0.0, 0.0, 8.555742], [-0.0, 1.832596, 10.111484]]}}, "second": {"name": "HfNCl", "formula": "HfNCl", "structure_type": "like β-ZrNCl", "edges_against_the_facing_vacuum_eV": {"r2SCAN": {"valence": -6.909, "conduction": -4.247}, "HSE06": {"valence": -7.413, "conduction": -4.01}, "HSE06_with_spin_orbit_shift": {"valence": -7.421, "conduction": -4.048}}, "edges_in_this_cell's_zone": ["0.06 Å⁻¹ from Γ", "K"], "gap_eV": 3.373, "least_direct_gap_eV": 3.602, "vacuum_rise_from_far_to_facing_side_eV": -0.0, "before_relaxing": {"symbols": ["Cl", "Hf", "N", "N", "Hf", "Cl"], "cell": [[3.62, 0.0, 0.0], [-1.81, 3.135012, 0.0], [0.0, 0.0, 20.081532]], "positions": [[1.81, 1.045004, 7.0], [0.0, 0.0, 8.740766], [-0.0, 2.090008, 9.190766], [0.0, 0.0, 10.890766], [-0.0, 2.090008, 11.340766], [1.81, 1.045004, 13.081532]]}, "relaxed": {"symbols": ["Cl", "Hf", "N", "N", "Hf", "Cl"], "cell": [[3.563949, 0.0, 0.0], [-1.781974, 3.08647, 0.0], [0.0, 0.0, 20.210818]], "positions": [[1.781974, 1.028823, 7.0], [0.0, -0.0, 8.801975], [0.0, 2.057647, 9.250031], [0.0, -0.0, 10.960787], [0.0, 2.057647, 11.408844], [1.781974, 1.028823, 13.210818]]}}, "alignment": "type I, with both carriers lowest in MoS₂", "barriers_from_first_into_second_eV": {"electron": 0.074, "hole": 1.225}, "stack": {"principal_strains": [[-0.0137, -0.0137], [0.0143, 0.0143]], "spacing_A": 3.378, "rigid_binding_meV_per_A2": 15.08, "rise_of_second_sheet_by_the_dipole_eV": -0.089, "before_relaxing": {"symbols": ["S", "Mo", "S", "S", "Mo", "S", "S", "Mo", "S", "S", "Mo", "S", "Cl", "Hf", "N", "N", "Hf", "Cl", "Cl", "Hf", "N", "N", "Hf", "Cl", "Cl", "Hf", "N", "N", "Hf", "Cl"], "cell": [[6.261233, 0.0, 0.0], [-3.130617, 5.422387, 0.0], [0.0, 0.0, 26.661302]], "positions": [[0.0, 1.807462, 7.0], [0.0, 0.0, 8.555742], [0.0, 1.807462, 10.111484], [-1.565309, 4.518656, 7.0], [-1.565309, 2.711194, 8.555742], [-1.565309, 4.518656, 10.111484], [3.130617, 1.807462, 7.0], [3.130617, 0.0, 8.555742], [3.130617, 1.807462, 10.111484], [1.565308, 4.518656, 7.0], [1.565308, 2.711194, 8.555742], [1.565308, 4.518656, 10.111484], [1.353539, 1.977462, 19.661302], [3.440617, 1.977462, 17.859327], [2.397078, 0.17, 17.411271], [3.440617, 1.977462, 15.700515], [2.397078, 0.17, 15.252458], [1.353539, 1.977462, 13.450484], [-1.777077, 3.784925, 19.661302], [0.31, 3.784925, 17.859327], [-0.733539, 1.977462, 17.411271], [0.31, 3.784925, 15.700515], [-0.733539, 1.977462, 15.252458], [-1.777077, 3.784925, 13.450484], [4.484156, 0.17, 19.661302], [0.31, 0.17, 17.859327], [2.397078, 3.784924, 17.411271], [0.31, 0.17, 15.700515], [2.397078, 3.784924, 15.252458], [4.484156, 0.17, 13.450484]]}, "relaxed": {"symbols": ["S", "Mo", "S", "S", "Mo", "S", "S", "Mo", "S", "S", "Mo", "S", "Cl", "Hf", "N", "N", "Hf", "Cl", "Cl", "Hf", "N", "N", "Hf", "Cl", "Cl", "Hf", "N", "N", "Hf", "Cl"], "cell": [[6.261233, 0.0, 0.0], [-3.130617, 5.422387, 0.0], [0.0, 0.0, 26.661714]], "positions": [[-0.000863, 1.807801, 7.00061], [-0.000891, 0.000343, 8.568607], [-0.004142, 1.807004, 10.141736], [-1.564853, 4.519561, 7.0], [4.69547, 2.712543, 8.569816], [-1.563501, 4.524049, 10.135156], [3.130758, 1.807766, 7.000841], [3.132756, 0.000846, 8.569014], [3.132544, 1.807926, 10.144058], [1.565421, 4.516978, 7.000323], [1.564921, 2.709012, 8.570645], [1.566489, 4.514056, 10.139124], [1.352865, 1.977537, 19.661714], [3.440592, 1.977373, 17.874674], [2.396296, 0.169585, 17.442151], [3.440146, 1.976874, 15.737337], [2.397483, 0.170334, 15.303698], [1.355558, 1.979076, 13.513785], [-1.777787, 3.784858, 19.661505], [0.31003, 3.784913, 17.874068], [-0.733202, 1.977758, 17.442028], [0.31075, 3.785047, 15.734985], [-0.733891, 1.977571, 15.303372], [-1.779333, 3.777557, 13.522056], [4.484628, 0.169841, 19.659977], [0.30987, 0.170039, 17.874221], [2.39731, 3.784861, 17.442042], [0.310588, 0.170234, 15.734892], [2.397701, 3.784299, 15.303634], [4.483072, 0.175536, 13.517753]]}}, "notes_on_the_results": {"warnings": ["One barrier is too near zero for this method to settle the type of alignment."]}, "run_times": ["r²SCAN+rVV10 relaxation of a free sheet in VASP, on 10×10 k-points (3 atoms): 214 s on 16 vCPUs (AMD EPYC).", "r²SCAN and HSE06 bands of a free sheet in VASP, on 18×18 k-points, 2 runs (3 to 6 atoms): 207 to 1,221 s each on 16 vCPUs (AMD EPYC).", "r²SCAN bands of a free sheet with spin–orbit coupling in VASP, on 36×36 k-points, 2 runs (3 to 6 atoms): 238 to 380 s each on 16 vCPUs (AMD EPYC).", "r²SCAN+rVV10 relaxation of a free sheet in VASP, on 9×9 k-points (6 atoms): 499 s on 16 vCPUs (AMD EPYC).", "r²SCAN+rVV10 search for the stack's spacing in VASP, on 4×4 k-points (30 atoms): 822 s on 16 vCPUs (Intel Xeon).", "r²SCAN+rVV10 relaxation of the stack in VASP, on 4×4 k-points (30 atoms): 846 s on 16 vCPUs (Intel Xeon).", "r²SCAN+rVV10 energy and dipole of the stack in VASP, on 4×4 k-points (30 atoms): 551 s on 16 vCPUs (AMD EPYC).", "r²SCAN+rVV10 energy and dipole of the stack's lower sheet in VASP, on 4×4 k-points (12 atoms): 188 s on 16 vCPUs (Intel Xeon).", "r²SCAN+rVV10 energy and dipole of the stack's upper sheet in VASP, on 4×4 k-points (18 atoms): 311 s on 16 vCPUs (AMD EPYC)."]}